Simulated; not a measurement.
{"formula": "KPrF4", "space_group": "Pnma", "property": "elastic stiffness", "method": {"name": "r²SCAN, from the stresses under strains of about 1% with the atoms relaxed, at 0 K", "program": "our DFT code", "known_error": "In our tests of r²SCAN on semiconductors and insulators without moments, the bulk modulus was typically 6% from the measured one (167 crystals), and the shear modulus 4%, mostly too high (57)."}, "notes": ["The constants are the independent ones, in Voigt's notation, with x along a and y in the plane of a and b.", "The first three moduli are a polycrystal's, as Hill's means of Reuss's and Voigt's bounds, and they give the sound speeds and the Debye temperature. The hydrostatic bulk modulus is a single crystal's, in the limit of zero pressure. The minimum conductivity is Cahill's estimate of what vibrations alone would carry in the same solid fully disordered, at high temperature, and isn't the crystal's.", "An elastically stable crystal can still have unstable vibrations.", "With 4f held in the core, any softening from those electrons' order or their response to a strain is left out. In our tests on 19 such crystals of trivalent lanthanides, eight of them elements, the bulk modulus was typically 4% from the measured one.", "The remaining notes are on the crystal's structure and ground state.", "Pr is calculated as trivalent, with its 4f electrons held in the core, so their moment and levels are left out. Its PAW file is pslibrary's, regenerated with an added f projector that was set by agreement with VASP.", "Pr's filled 4f level can really lie above the anions' bands, and narrow the gap greatly.", "The gap in r²SCAN is usually too narrow, unless a real 4f level lies inside it."], "caution": "The crystal's structure or ground state is in some doubt; see the notes after the results.", "values": {"bulk_modulus_GPa": 63.4, "shear_modulus_GPa": 30.0, "young_modulus_GPa": 77.9, "poisson_ratio": 0.3, "elastically_stable": true, "elastic_constants_GPa": {"C11": 106, "C12": 49.7, "C13": 46.3, "C22": 136, "C23": 36.3, "C33": 79.4, "C44": 23.7, "C55": 31.1, "C66": 36.8}, "density_g_per_cm3": 4.61, "hydrostatic_bulk_modulus_GPa": 61.7, "bulk_modulus_bounds_GPa": [61.7, 65.1], "shear_modulus_bounds_GPa": [29.2, 30.9], "universal_anisotropy_index": 0.36, "bulk_over_shear_modulus": 2.11, "young_moduli_along_x_y_z_GPa": [72.4, 109, 57.3], "linear_compressibilities_along_x_y_z_per_TPa": [3.97, 3.6, 8.64], "longitudinal_sound_speed_km_per_s": 4.74, "transverse_sound_speed_km_per_s": 2.55, "mean_sound_speed_km_per_s": 2.85, "debye_temperature_K": 341, "minimum_lattice_thermal_conductivity_W_per_m_K": 0.89}, "structure": {"cell": {"a": 6.257, "b": 3.78, "c": 15.594}, "sites": [["K", "4c", 0.2213, 0.25, 0.203], ["Pr", "4c", 0.2517, 0.25, 0.9386], ["F", "4c", 0.0053, 0.25, 0.0593], ["F", "4c", 0.0886, 0.25, 0.8045], ["F", "4c", 0.1014, 0.25, 0.3646], ["F", "4c", 0.1373, 0.25, 0.5365]], "relaxed_in": "r²SCAN", "starting_structure": "a measured one from the Crystallography Open Database"}, "ground_state": {"method": "r²SCAN", "program": "our DFT code", "energy_above_hull_meV_per_atom": 0, "magnetic_order_without_4f_moments": "none"}, "notes_on_the_results": {"notes": ["The remaining notes are on the crystal's structure and ground state.", "Learned potentials relaxed some other structures of this formula and put them higher, and DFT didn't calculate them, so one may still be lower."]}, "run_times": {"this_property": ["Our DFT code, r²SCAN relaxation in a fixed cell for the elastic constants, 7 runs (24 atoms, 48 k-points): from 9 s (1 step) to 21 s (4 steps) on 16 vCPUs (AMD EPYC), summing to 1.9 min."]}}